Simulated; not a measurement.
{"formula": "LaAlSn", "space_group": "I4_1md", "property": "Mössbauer parameters", "of": {"nucleus": "119Sn"}, "method": {"name": "r²SCAN", "program": "dft", "known_error": "In our tests its isomer shifts missed 27 measured ones by 0.12 mm/s on average, and its splittings were typically a quarter off, and too large for tin(II)."}, "notes": ["The parameters are for atoms at rest. Velocities are for the γ ray of 23.87 keV. The splitting has the sign of eQVzz, for the excited level's tabulated quadrupole moment Q of −132 mb (Stone, IAEA, INDC(NDS)-0833, 2021).", "The isomer shift is against CaSnO₃ or SnO₂, from the density at the nucleus by a straight line that is fitted to the measured shifts of 27 sites. How well it ranks similar crystals hasn't been tested.", "Spin–orbit coupling is left out, which can move the gradients at and beside Sn. In our tests it moved some heavy elements' by next to nothing, and Bi's in Bi₂Se₃ by over half."], "caution": "The crystal's structure or ground state is in some doubt; see the notes after the results.", "values": {"sites": {"Sn": {"isomer_shift_mm_per_s": 1.64, "quadrupole_splitting_mm_per_s": 0.45, "Vzz_1e21_V_per_m2": -5.35, "asymmetry": 0.16, "Vzz_axis": "at right angles to c"}}}, "structure": {"cell": {"a": 4.543, "c": 15.708}, "sites": [["La", "4a", 0, 0, 0], ["Al", "4a", 0, 0, 0.4163], ["Sn", "4a", 0, 0, 0.5823]], "relaxed_in": "r²SCAN", "starting_structure": "a calculated one from the Alexandria database"}, "ground_state": {"method": "r²SCAN", "program": "dft", "energy_above_hull_meV_per_atom": 0, "magnetic_order": "none"}, "notes_on_the_results": {"notes": ["By Löwdin's projections, Sn's valence shell holds 1.17 s and 3.00 p electrons, of which the p orbital along the axis of Vzz holds 1.10 electrons, and the two across it 0.95 each on average. These counts move charge from anions to cations, so they compare only between sites with like neighbours, and to about 0.03 electron. In our tests an imbalance of under 0.2 electron followed the gradient poorly. In a few test crystals an s electron was worth about +3.6 mm/s of shift, and a p electron −0.4.", "The remaining notes are on the crystal's structure and ground state.", "The ground state's bands, in r²SCAN, touch or overlap only slightly, and that functional can close a real gap."]}, "run_times": {"this_property": ["r²SCAN single point with electric field gradients (6 atoms, 2,700 k-points): 15 s on 16 vCPUs (AMD EPYC).", "r²SCAN single point with electric field gradients (6 atoms, 1,125 k-points): 22 s on 4 vCPUs (AMD EPYC).", "r²SCAN single point (6 atoms, 512 k-points): 21 s on 4 vCPUs (AMD EPYC).", "Together these used 6.9 vCPU-minutes."]}}